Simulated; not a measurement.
{"formula": "Ca2MgMoN4", "space_group": "Pmn2_1", "property": "piezoelectric response", "method": {"name": "r²SCAN, from the Berry phases and stresses of strained cells, the Born charges and the vibrations at Γ, at 0 K", "program": "dft", "known_error": "In our tests of r²SCAN on three crystals like wurtzite, d₃₃ was 2 to 20% from the measured one, and a soft crystal's coefficients, or those whose electrons' and atoms' parts largely cancel, can be much further off."}, "notes": ["The coefficients are the independent ones of one domain, in Voigt's notation, with x along a and y in the plane of a and b. e is for a held strain, and d for a free crystal. Both change sign in the inverted crystal.", "The remaining notes are on the crystal's structure and ground state.", "The gap in r²SCAN is typically 20 to 30% too narrow, by our tests."], "structure": {"cell": {"a": 7.074, "b": 6.424, "c": 5.386}, "sites": [["Ca", "4b", 0.2469, 0.1761, 0], ["Mg", "2a", 0, 0.3477, 0.4823], ["Mo", "2a", 0, 0.6615, 0.973], ["N", "2a", 0, 0.3949, 0.1008], ["N", "2a", 0, 0.6385, 0.635], ["N", "4b", 0.2274, 0.8066, 0.0479]], "relaxed_in": "r²SCAN", "starting_structure": "a calculated one from the Alexandria database"}, "values": {"largest_longitudinal_e_C_per_m2": null, "largest_longitudinal_d_pC_per_N": null, "largest_shear_d_pC_per_N": null, "size_of_hydrostatic_d_pC_per_N": null, "largest_longitudinal_g_mV_m_per_N": null, "largest_thickness_coupling_k2_percent": null, "largest_shear_thickness_coupling_k2_percent": null, "largest_clamped_film_e31f_C_per_m2": null, "largest_harvesting_figure_GPa": null, "e_C_per_m2": null, "d_pC_per_N": null}, "ground_state": {"method": "r²SCAN", "program": "dft", "energy_above_hull_meV_per_atom": 35, "magnetic_order": "none"}, "notes_on_the_results": {"notes": ["No reliable coefficients were found. With the atoms free, the lowest eigenvalue of the elastic constants, which counts a shear's constant twice, is −6.0 GPa. That rests on the vibration at 113 cm⁻¹, a small error in which would change it greatly, so the calculation can't tell whether the crystal is mechanically stable. The lowest eigenvalue belongs to the strain ε₆, with x along a and y in the plane of a and b. What the strained cells gave in r²SCAN follows. Those numbers are for a cell that is held in this shape, and don't count as results. Elastic constants, with the atoms free and no field: C₁₁ = 157, C₁₂ = 79.0, C₁₃ = 70.9, C₂₂ = 176, C₂₃ = 94.3, C₃₃ = 104, C₄₄ = 59.6, C₅₅ = 49.3 and C₆₆ = −3.0 GPa. Piezoelectric stress coefficients, with x along a and y in the plane of a and b: e₁₅ = 0.39, e₂₄ = 0.17, e₃₁ = 0.48, e₃₂ = 0.68 and e₃₃ = −1.36 C/m²."]}, "run_times": {"this_property": ["r²SCAN DFPT Γ-point phonons, permittivity and Born charges with their ground state (16 atoms, 72 k-points, further k-points of its own for the field's response): 46 s on 16 vCPUs (Intel Xeon).", "r²SCAN single point with Berry-phase polarisation, 7 runs (16 atoms, 80 k-points): 28 to 49 s each on 4 vCPUs (Intel Xeon), summing to 4.6 min.", "Together these used 31 vCPU-minutes."]}}